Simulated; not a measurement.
{"formula": "Nb5Si3", "space_group": "I4/mcm", "property": "lattice thermal conductivity", "of": {"temperature_K": 600}, "method": {"name": "the phonons' Boltzmann equation with three-phonon, four-phonon and isotope scattering but none by electrons, and wave-like tunnelling between branches, on forces from r²SCAN", "program": "The DFT code, phono3py 4.13 and FourPhonon 1.3, with our own scripts for the force constants", "known_error": "In our test on six metals, against the lattice's part in published calculations that have the electrons' scattering, three came within 15% and three were about 2 to 4 times too high, and four carbides and nitrides that we checked for their high values were 4 to 9 times too high."}, "notes": ["The conductivity is a mean over directions, for the perfect lattice as it is at 0 K, whether or not that survives to this temperature.", "The force constants were fitted to the forces in 68 randomly displaced supercells, without the long-range forces of Born charges, which need a gap.", "In r²SCAN the crystal has no gap, or one of under 0.1 eV. Heat that electrons carry, which is most of a good metal's, is left out, and so is their scattering of phonons. In our test, InAs, InSb and black phosphorus, whose calculated gaps are under 0.1 eV, came within 13% of their measured conductivities. Cu, TiC and θ-TaN came within 15% of the lattice's part in published calculations that have that scattering, but W was 4 times as high. Al was about 2 to 3.5 times as high as published even without it.", "The strongest bonds set the cubic forces' share, which says little of a loosely held atom.", "The carriers' medians are weighted by the heat that each mode carries, and that of the free path needn't be the product of the other two. These medians follow whichever modes still carry the heat, so more scattering can raise them.", "Branches are counted from the lowest at each wavevector.", "The phonons' mesh has 490 wavevectors, and a listed mode's share of the heat is that of all its equivalent wavevectors together. The modes nearest Γ also stand for the longer waves that the mesh misses, so their shares, and those of the lowest frequencies, depend on the mesh.", "Tunnelling between branches is in the conductivity, and is left out of the shares of the heat and of the medians. Tunnelling isn't calculated again for any figure in grains, with one isotope or without four-phonon scattering.", "The grains' walls are taken to scatter every phonon.", "The heat capacity and the diffusivity too are the vibrations' alone.", "The supercells' electrons are smeared by 0.2 eV, which weakens any anomaly that comes from the Fermi surface.", "Wavevectors q are in the reciprocal axes of the conventional cell."], "caution": "Some of these results are doubtful; see the notes after them.", "structure": {"cell": {"a": 6.586, "c": 11.882}, "sites": [["Nb", "4c", 0, 0, 0], ["Nb", "16l", 0.1664, 0.6664, 0.1487], ["Si", "4a", 0, 0, 0.25], ["Si", "8h", 0.3713, 0.8713, 0]], "relaxed_in": "r²SCAN", "starting_structure": "a measured one from the Crystallography Open Database"}, "values": {"conductivity_W_per_m_K": 13, "conductivity_by_axis_W_per_m_K": {"a": 14, "b": 14, "c": 13}, "isotopically_pure_conductivity_W_per_m_K": 13, "conductivity_in_100_nm_grains_W_per_m_K": 7.5, "lattice_thermal_diffusivity_mm2_per_s": 5.4, "isochoric_heat_capacity_MJ_per_m3_K": 2.48, "heat_carriers": {"median_free_path_nm": 83, "median_speed_km_per_s": 3.9, "median_lifetime_ps": 22, "percent_of_heat_capacity_that_carries_half_the_heat": 1.2}, "frequency_below_which_heat_is_carried_cm-1": {"50%": 93, "90%": 148}, "percent_of_heat_by_frequency_cm-1": {"0 to 60": 15, "60 to 80": 19, "80 to 100": 27, "100 to 120": 18, "120 to 140": 8, "140 to 160": 7, "160 to 180": 2, "over 180": 5}, "percent_of_heat_by_branch": {"1": 25, "2": 26, "3": 31, "4": 5, "5": 3, "6": 1, "7 to 48": 9}, "modes_that_carry_the_most_heat": [{"branch": 3, "at": "q = (1/7, 1/7, 1/5)", "equivalent_wavevectors": 8, "frequency_cm-1": 84, "speed_km_per_s": 6.6, "lifetime_ps": 36, "percent_of_heat": 4.4}, {"branch": 3, "at": "q = (1/7, 0, 2/5)", "equivalent_wavevectors": 8, "frequency_cm-1": 93, "speed_km_per_s": 6.3, "lifetime_ps": 36, "percent_of_heat": 3.4}, {"branch": 3, "at": "q = (1/7, 0, 1/5)", "equivalent_wavevectors": 8, "frequency_cm-1": 67, "speed_km_per_s": 7.0, "lifetime_ps": 21, "percent_of_heat": 3.3}, {"branch": 3, "at": "q = (1/7, 0, 0)", "equivalent_wavevectors": 4, "frequency_cm-1": 54, "speed_km_per_s": 7.2, "lifetime_ps": 28, "percent_of_heat": 2.9}, {"branch": 3, "at": "q = (1/7, 1/7, 0)", "equivalent_wavevectors": 4, "frequency_cm-1": 74, "speed_km_per_s": 6.8, "lifetime_ps": 38, "percent_of_heat": 2.8}, {"branch": 3, "at": "q = (1/7, 1/7, 2/5)", "equivalent_wavevectors": 8, "frequency_cm-1": 105, "speed_km_per_s": 6.0, "lifetime_ps": 27, "percent_of_heat": 2.2}, {"branch": 3, "at": "q = (2/7, 0, 0)", "equivalent_wavevectors": 4, "frequency_cm-1": 103, "speed_km_per_s": 6.2, "lifetime_ps": 34, "percent_of_heat": 1.7}, {"branch": 3, "at": "q = (2/7, 0, 1/5)", "equivalent_wavevectors": 8, "frequency_cm-1": 109, "speed_km_per_s": 6.0, "lifetime_ps": 19, "percent_of_heat": 1.6}], "heat_capacity_weighted_anharmonic_linewidth_percent_of_frequency": 0.91, "cubic_forces_at_classical_thermal_displacements_percent_of_harmonic": 15, "four_phonon_percent_of_heat_carrying_phonons_scattering": 4, "tunnelling_percent_of_conductivity": 2}, "ground_state": {"method": "r²SCAN", "program": "dft", "energy_above_hull_meV_per_atom": 0, "magnetic_order": "none"}, "notes_on_the_results": {"notes": ["Its phonons live so long that scattering by electrons, which is left out, may well dominate. So the conductivity may be several times too high, and fall too fast with temperature.", "The conductivity would be 4% higher without four-phonon scattering, and 2% higher in the relaxation-time approximation.", "Our own correction for the longest sound waves, which phono3py's mesh samples poorly, gives 10% of the conductivity.", "A separate calculation of its harmonic spectrum, by frozen waves, found no imaginary mode at its own wavevectors.", "The remaining notes are on the crystal's structure and ground state.", "Learned potentials relaxed some other structures of this formula and put them higher, and DFT didn't calculate them, so one may still be lower."]}, "run_times": {"this_property": ["Drawing of randomly displaced supercells: 2 s on 4 vCPUs (AMD EPYC).", "r²SCAN single point, 72 runs: from 13 s (48 atoms, 16 k-points) to 7.8 min (80 atoms, 60 k-points) on 16 vCPUs, summing to 72 min.", "phono3py and FourPhonon, phonon Boltzmann transport with three-phonon scattering and randomly sampled four-phonon processes, after a fit of force constants to given forces (16 atoms, 490 three-phonon q-points): 4.0 min on 16 vCPUs (AMD EPYC).", "Together these used 20 vCPU-hours."]}}